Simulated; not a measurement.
{"formula": "C6H10O3", "space_group": "P3_2", "property": "electric field gradients and quadrupole couplings", "method": {"name": "r²SCAN+rVV10", "program": "dft", "known_error": "In our tests on 74 crystals, 83 quadrupole couplings of various elements lay typically 10% from the measured ones, and within 25% four times in five, though small ones can be far off."}, "notes": ["The gradients are for atoms at rest. Vzz is the tensor's principal value of largest size. A coupling is the size of eQVzz/h, for the isotope's tabulated quadrupole moment Q (Stone, IAEA, INDC(NDS)-0833, 2021). A site's number counts its element's sites in the structure's order.", "Our tests had no ²H. Where water or a CH₃, NH₃ or NH₄ group turns, a measured coupling is an average, and can be far smaller.", "The remaining notes are on the crystal's structure and ground state.", "In a crystal of molecules, the gap in r²SCAN+rVV10 was typically 35 to 45% narrower than by G₀W₀ in our tests."], "caution": "Some of these results are doubtful; see the notes after them.", "structure": {"cell": {"a": 9.548, "c": 5.949}, "sites": [["C", "3a", 0.0057, 0.3481, 0], ["C", "3a", 0.0765, 0.4923, 0.8393], ["C", "3a", 0.1157, 0.3816, 0.2017], ["C", "3a", 0.2295, 0.0395, 0.2041], ["C", "3a", 0.3524, 0.1962, 0.0937], ["C", "3a", 0.4686, 0.1648, 0.4078], ["H", "3a", 0.0363, 0.8421, 0.1196], ["H", "3a", 0.0699, 0.2785, 0.3162], ["H", "3a", 0.0899, 0.5994, 0.9256], ["H", "3a", 0.126, 0.4844, 0.2969], ["H", "3a", 0.1951, 0.518, 0.7797], ["H", "3a", 0.1645, 0.0715, 0.3297], ["H", "3a", 0.1761, 0.7628, 0.4805], ["H", "3a", 0.4253, 0.2057, 0.5496], ["H", "3a", 0.4705, 0.0003, 0.0256], ["H", "3a", 0.5866, 0.1801, 0.4454], ["O", "3a", 0.0655, 0.1902, 0.7083], ["O", "3a", 0.3395, 0.2541, 0.9184], ["O", "3a", 0.4873, 0.2683, 0.215]], "relaxed_in": "r²SCAN+rVV10", "starting_structure": "a measured one from the Crystallography Open Database"}, "values": {"sites": {"C1": {"Vzz_1e21_V_per_m2": 0.55, "asymmetry": 0.96}, "C2": {"Vzz_1e21_V_per_m2": 0.71, "asymmetry": 0.06}, "C3": {"Vzz_1e21_V_per_m2": 0.74, "asymmetry": 0.47}, "C4": {"Vzz_1e21_V_per_m2": 2.62, "asymmetry": 0.26}, "C5": {"Vzz_1e21_V_per_m2": 3.89, "asymmetry": 0.93}, "C6": {"Vzz_1e21_V_per_m2": 5.24, "asymmetry": 0.18}, "H1": {"Vzz_1e21_V_per_m2": 3.35, "asymmetry": 0.18, "isotope": "2H", "quadrupole_coupling_size_MHz": 0.231, "highest_NQR_line_MHz": 0.184}, "H2": {"Vzz_1e21_V_per_m2": 2.71, "asymmetry": 0.03, "isotope": "2H", "quadrupole_coupling_size_MHz": 0.188, "highest_NQR_line_MHz": 0.142}, "H3": {"Vzz_1e21_V_per_m2": 2.77, "asymmetry": 0.02, "isotope": "2H", "quadrupole_coupling_size_MHz": 0.191, "highest_NQR_line_MHz": 0.144}, "H4": {"Vzz_1e21_V_per_m2": 2.78, "asymmetry": 0.03, "isotope": "2H", "quadrupole_coupling_size_MHz": 0.192, "highest_NQR_line_MHz": 0.145}, "H5": {"Vzz_1e21_V_per_m2": 2.82, "asymmetry": 0.03, "isotope": "2H", "quadrupole_coupling_size_MHz": 0.195, "highest_NQR_line_MHz": 0.148}, "H6": {"Vzz_1e21_V_per_m2": 2.44, "asymmetry": 0.06, "isotope": "2H", "quadrupole_coupling_size_MHz": 0.169, "highest_NQR_line_MHz": 0.129}, "H7": {"Vzz_1e21_V_per_m2": 2.8, "asymmetry": 0.02, "isotope": "2H", "quadrupole_coupling_size_MHz": 0.194, "highest_NQR_line_MHz": 0.147}, "H8": {"Vzz_1e21_V_per_m2": 2.62, "asymmetry": 0.07, "isotope": "2H", "quadrupole_coupling_size_MHz": 0.181, "highest_NQR_line_MHz": 0.139}, "H9": {"Vzz_1e21_V_per_m2": 2.76, "asymmetry": 0.05, "isotope": "2H", "quadrupole_coupling_size_MHz": 0.191, "highest_NQR_line_MHz": 0.145}, "H10": {"Vzz_1e21_V_per_m2": 2.7, "asymmetry": 0.07, "isotope": "2H", "quadrupole_coupling_size_MHz": 0.187, "highest_NQR_line_MHz": 0.143}, "O1": {"Vzz_1e21_V_per_m2": 16.4, "asymmetry": 0.99, "isotope": "17O", "quadrupole_coupling_size_MHz": 10.2, "highest_NQR_line_MHz": 2.7}, "O2": {"Vzz_1e21_V_per_m2": -13.4, "asymmetry": 0.18, "Vzz_axis": "at 88° to its shortest bond (to C)", "isotope": "17O", "quadrupole_coupling_size_MHz": 8.32, "highest_NQR_line_MHz": 2.48}, "O3": {"Vzz_1e21_V_per_m2": 13.8, "asymmetry": 0.47, "Vzz_axis": "at 37° to its shortest bond (to C)", "isotope": "17O", "quadrupole_coupling_size_MHz": 8.53, "highest_NQR_line_MHz": 2.46}}}, "ground_state": {"method": "r²SCAN+rVV10", "program": "dft", "energy_above_hull_meV_per_atom": 152, "magnetic_order": "none"}, "notes_on_the_results": {"notes": ["By Löwdin's projections, O1's p orbital along the axis of Vzz holds 1.32 electrons, and the two across it 1.80 each on average; O2's p orbital along the axis of Vzz holds 1.80 electrons, and the two across it 1.48 each on average; O3's p orbital along the axis of Vzz holds 1.29 electrons, and the two across it 1.69 each on average. These counts move charge from anions to cations, so they compare only between sites with like neighbours, and to about 0.03 electron. In our tests such counts followed large changes of a gradient, but not always those of about 10%.", "Where the asymmetry is near 1, Vzz's sign and axis say little.", "The remaining notes are on the crystal's structure and ground state.", "Its volume ends 6% smaller than in the measured structure from which it began. The calculation leaves out thermal and zero-point expansion.", "Another structure of this formula, a measured one (COD 1564307) in space group P2_1/c, made of separate C₆H₁₀O₃ molecules whose atoms are bonded differently, lies 21 meV per atom below the crystal."]}, "run_times": {"this_property": ["r²SCAN+rVV10 single point with electric field gradients (57 atoms, 112 k-points): 36 s on 16 vCPUs (Intel Xeon).", "r²SCAN+rVV10 single point (57 atoms, 112 k-points): 40 s on 16 vCPUs (Intel Xeon).", "Together these used 20 vCPU-minutes."]}}